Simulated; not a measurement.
{"formula": "La2Pd3AuAs4", "space_group": "P-4m2", "property": "relaxed structure and formation energy", "method": {"name": "r²SCAN", "program": "dft", "known_error": "On compounds other than oxides and halides in our tests, it missed measured formation enthalpies by 0.06 eV per atom and volumes by 1.6% on average. Its competing phases and elements may have used any of our builds. Put on one zero, their energies agreed within 0.13 meV per atom in nine of ten, but about one magnetic run in fifty ended in another state."}, "notes": ["A learned potential took the relaxation's first steps, and DFT finished it. No distortion of lower symmetry was looked for, except any that an order of spins or orbitals brings, so the crystal may be unstable against one.", "The values with spin–orbit coupling rest on a further run, with no atom moved. All the others leave it out.", "The hull is built from a list of measured and predicted phases of these elements, in the same method. Most of those were relaxed by a learned potential and then loosely by DFT, which in a few left the potential's cell as it was.", "In our tests the cohesive energies of 22 transition metals missed by 0.4 eV per atom on average, and a compound carries its elements' errors in proportion.", "The states at the Fermi level are averaged over about 0.1 eV.", "A label such as Pd1 counts that element's sites, in the structure's order.", "Our list of phases has no other structure of this formula, so none was compared."], "structure": {"cell": {"a": 4.513, "c": 9.896}, "sites": [["La", "2g", 0, 0.5, 0.2542], ["Pd", "1a", 0, 0, 0], ["Pd", "2g", 0, 0.5, 0.6127], ["Au", "1b", 0.5, 0.5, 0], ["As", "1c", 0.5, 0.5, 0.5], ["As", "1d", 0, 0, 0.5], ["As", "2g", 0, 0.5, 0.863]], "relaxed_in": "r²SCAN", "before_relaxation": {"source": "a calculated one from the Alexandria database", "space_group": "P-4m2", "cell": {"a": 4.522, "c": 10.023}, "sites": [["La", "2g", 0, 0.5, 0.2551], ["Pd", "1a", 0, 0, 0], ["Pd", "2g", 0, 0.5, 0.6157], ["Au", "1b", 0.5, 0.5, 0], ["As", "1c", 0.5, 0.5, 0.5], ["As", "1d", 0, 0, 0.5], ["As", "2g", 0, 0.5, 0.8629]]}}, "values": {"formation_energy_eV_per_atom": -0.932, "energy_above_hull_meV_per_atom": 23, "cohesive_energy_eV_per_atom": 4.44, "band_gap_eV": 0.0, "states_at_fermi_level_per_eV_per_atom": 0.35, "unenhanced_sommerfeld_coefficient_mJ_per_K2_per_mol_of_atoms": 0.82, "density_g_per_cm3": 9.01, "volume_Å3_per_atom": 20.16, "magnetic_order": "none", "formation_energy_with_spin_orbit_eV_per_atom": -0.932, "band_gap_with_spin_orbit_eV": 0.0, "states_at_fermi_level_with_spin_orbit_per_eV_per_atom": 0.35, "dimensions_of_bonding": 3, "is_polar": false, "nearest_neighbours_Å": {"Pd–As": 2.48, "Au–As": 2.63, "La–As": 3.32}, "neighbours": {"La": "8 As (4 at 3.32 and 4 at 3.40 Å), 7 Pd (2 at 3.38, 4 at 3.45 and 1 at 3.55 Å) and 2 Au at 3.38 Å [1 more As at 3.87 Å]", "Pd1": "4 As at 2.63 Å, 4 Au at 3.19 Å and 4 La at 3.38 Å [PdAs₄ tetrahedron, angles 105 to 118°]", "Pd2": "5 As (1 at 2.48 and 4 at 2.52 Å) and 5 La (4 at 3.45 and 1 at 3.55 Å) [distorted PdAs₅ square pyramid]", "Au": "4 As at 2.63 Å, 4 Pd at 3.19 Å and 4 La at 3.38 Å [AuAs₄ tetrahedron, angles 105 to 118°]", "As1 and As2": "4 Pd at 2.52 Å and 4 La at 3.32 Å", "As3": "3 Pd (1 at 2.48 and 2 at 2.63 Å), 2 Au at 2.63 Å and 4 La at 3.40 Å"}, "shortest_distances_of_other_pairs_Å": {"Pd–Pd": 3.89}, "lowest_mixture_of_other_formulas": [{"formula": "LaPd2As2", "space_group": "P4/nmm", "share_of_atoms": 0.667, "formation_energy_eV_per_atom": -1.013, "structure_is_by_analogy": true}, {"formula": "LaAs", "space_group": "Fm-3m", "share_of_atoms": 0.133, "formation_energy_eV_per_atom": -1.838, "structure_is_from": "the Materials Project"}, {"formula": "PdAs2", "space_group": "Pa-3", "share_of_atoms": 0.1, "formation_energy_eV_per_atom": -0.345, "structure_is_from": "the Materials Project"}, {"formula": "Au", "share_of_atoms": 0.1}], "energy_above_that_mixture_meV_per_atom": 23}, "notes_on_the_results": {"notes": ["Through its 8 As, La shares faces with 4 La and 5 Pd, edges with 4 La, 2 Pd and 2 Au, and corners with 4 La, 8 Pd and 4 Au. Through its 4 As, Pd1 shares edges with 4 La and 4 Au, and corners with 8 La and 8 Pd (Pd–As–Pd 118 to 121°). Through its 5 As, Pd2 shares faces with 5 La, edges with 4 Pd, and corners with 4 La, 6 Pd (Pd–As–Pd 121 to 127°) and 2 Au. Through its 4 As, Au shares edges with 4 La and 4 Pd, and corners with 8 La, 4 Pd and 4 Au (Au–As–Au 118°).", "The formation energy is relative to double hcp La, fcc Pd (ferromagnetic in r²SCAN, unlike the real metal; the moments lower that metal by about 10 meV per Pd atom), fcc Au and black As (not its usual form).", "No lower state came from starting with parallel or opposed spins."]}, "run_times": {"relaxation_and_ground_state": ["The learned potential PET-MAD, first guess at the structure, which DFT may not use (10 atoms): 16 s on 4 vCPUs (AMD EPYC).", "r²SCAN single point, 9 runs (10 atoms): from 13 s (192 k-points, light settings) to 39 s (192 k-points, spin-polarised, light settings) on 4 vCPUs (AMD EPYC), summing to 3.4 min.", "r²SCAN single point, 3 runs (20 atoms, spin-polarised, light settings): from 19 s (98 k-points) to 32 s (96 k-points) on 16 vCPUs (AMD EPYC), summing to 71 s.", "r²SCAN relaxation, 2 runs (10 atoms): 11 s (196 k-points, 5 steps) and 14 s (432 k-points, 4 steps) on 16 vCPUs (AMD EPYC).", "r²SCAN single point with band energies (10 atoms, 216 k-points, bands at 115 k-points): 14 s on 16 vCPUs (AMD EPYC).", "r²SCAN single point with density of states (10 atoms, 147 k-points, 1,176-point k-mesh for the density of states): 14 s on 16 vCPUs (AMD EPYC).", "r²SCAN+SOC single point with density of states (10 atoms, 147 k-points, 1,176-point k-mesh for the density of states): 46 s on 16 vCPUs (AMD EPYC).", "Together these used 60 vCPU-minutes."]}}